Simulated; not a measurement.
{"formula": "C18H18N2S2", "space_group": "Cc", "property": "orbital make-up of the electronic states", "method": {"name": "r²SCAN+rVV10, with Löwdin's projections of the states", "program": "our DFT code", "known_error": "In our tests on 61 crystals, our DFT code and VASP agreed within 0.05 eV on a centre and 1 point on a share nine times in ten, but another choice of orbitals often changes a share by 10 to 60% of itself, and typically moves a centre by 0.1 eV, or by 0.3 for an early metal's d and 0.7 for a metal's p."}, "notes": ["Our DFT code projects the states on free atoms' orbitals, made orthogonal by Löwdin's method, and our own script averages over energy, so counts and shares are approximate.", "A shell's centre is the mean energy of the middle 80% of its filled states, over all its element's atoms, and its marks are the means around their 10% and 90% points. Its count includes its share of the bonds, so a formally empty shell has one too.", "Energies are from the valence-band top, and states are counted down to −12 eV. A shell may have gaps between its marks, so its centre is a mean and needn't be a level. Weight in a distant band can pull a mark far out, and the centre too.", "The shares of the highest filled and the lowest empty state are means over any states that are degenerate with them. Those within 0.3 eV can differ, since a flatter band nearby can outweigh that state.", "The rest of the states lies in shells that aren't named, such as most elements' outer s, or in no orbital, as between the atoms.", "The remaining notes are on the crystal's structure and ground state.", "In a crystal of molecules, the gap in r²SCAN+rVV10 was typically 35 to 45% narrower than by G₀W₀ in our tests."], "caution": "Some of these results are doubtful; see the notes after them.", "values": {"filled_shells": {"C 2p": {"electrons_per_atom": 2.8, "centre_eV": -5.03, "lower_mark_eV": -9.4, "upper_mark_eV": -1.2}, "H 1s": {"electrons_per_atom": 0.7, "centre_eV": -6.08, "lower_mark_eV": -10.1, "upper_mark_eV": -3.3}, "N 2p": {"electrons_per_atom": 3.5, "centre_eV": -5.98, "lower_mark_eV": -10.2, "upper_mark_eV": -0.7}, "S 3p": {"electrons_per_atom": 4.1, "centre_eV": -2.18, "lower_mark_eV": -6.2, "upper_mark_eV": -0.3}}, "shares_within_0.3_eV_of_the_valence_band_top_percent": {"C 2p": 67, "N 2p": 15, "S 3p": 14, "H 1s": 3, "the rest": 1}, "shares_within_0.3_eV_of_the_conduction_band_bottom_percent": {"C 2p": 51, "S 3p": 20, "N 2p": 15, "H 1s": 3, "the rest": 11}, "shares_of_the_highest_filled_state_percent": {"C 2p": 75, "N 2p": 16, "S 3p": 5, "H 1s": 4, "the rest": 1}, "shares_of_the_lowest_empty_state_percent": {"C 2p": 48, "S 3p": 20, "N 2p": 17, "H 1s": 3, "the rest": 12}}, "structure": {"cell": {"a": 34.282, "b": 5.356, "c": 8.784, "beta": 102.61}, "sites": [["C", "4a", 0, 0.0199, 0], ["C", "4a", 0.0078, 0.3824, 0.1716], ["C", "4a", 0.0402, 0.0424, 0.9973], ["C", "4a", 0.0482, 0.4044, 0.1696], ["C", "4a", 0.064, 0.232, 0.0814], ["C", "4a", 0.1365, 0.2868, 0.4994], ["C", "4a", 0.1453, 0.0829, 0.4146], ["C", "4a", 0.167, 0.4447, 0.5741], ["C", "4a", 0.1847, 0.036, 0.4061], ["C", "4a", 0.2065, 0.4018, 0.5637], ["C", "4a", 0.2151, 0.194, 0.4807], ["C", "4a", 0.2388, 0.4217, 0.1402], ["C", "4a", 0.3132, 0.3874, 0.3531], ["C", "4a", 0.3696, 0.322, 0.5764], ["C", "4a", 0.4079, 0.42, 0.5369], ["C", "4a", 0.4437, 0.2706, 0.6113], ["C", "4a", 0.4458, 0.068, 0.7093], ["C", "4a", 0.4832, 0.3071, 0.587], ["H", "4a", 0.0532, 0.0875, 0.428], ["H", "4a", 0.0665, 0.4493, 0.7345], ["H", "4a", 0.0953, 0.2417, 0.0779], ["H", "4a", 0.106, 0.3237, 0.5077], ["H", "4a", 0.1216, 0.0394, 0.8551], ["H", "4a", 0.1604, 0.3965, 0.1411], ["H", "4a", 0.1917, 0.1238, 0.8409], ["H", "4a", 0.2269, 0.2687, 0.1977], ["H", "4a", 0.2459, 0.1552, 0.4754], ["H", "4a", 0.2549, 0.3451, 0.0566], ["H", "4a", 0.3253, 0.3979, 0.0499], ["H", "4a", 0.3659, 0.1242, 0.5469], ["H", "4a", 0.3704, 0.3429, 0.7008], ["H", "4a", 0.4044, 0.415, 0.4096], ["H", "4a", 0.4119, 0.3824, 0.0699], ["H", "4a", 0.4228, -0.0188, 0.7581], ["H", "4a", 0.482, 0.3724, 0.9352], ["H", "4a", 0.4935, 0.1715, 0.3154], ["N", "4a", 0.3344, 0.4531, 0.4931], ["N", "4a", 0.4843, 0.0228, 0.2457], ["S", "4a", 0.274, 0.4006, 0.7843], ["S", "4a", 0.3233, 0.1387, 0.2531]], "relaxed_in": "r²SCAN+rVV10", "starting_structure": "a measured one from the Crystallography Open Database"}, "ground_state": {"method": "r²SCAN+rVV10", "program": "our DFT code", "energy_above_hull_meV_per_atom": 157, "magnetic_order": "none"}, "notes_on_the_results": {"notes": ["What a shell has below the lowest energy that is counted, as in the 2s bands of N, O and F, is left out, so its count can be short. That limit may run through a band here, so the marks and centres of H 1s and N 2p may depend on it."]}, "run_times": {"this_property": ["Our DFT code, r²SCAN+rVV10 single point with density of states (80 atoms, 75 k-points, 847-point k-mesh for the density of states): 11 min on 16 vCPUs (AMD EPYC)."]}}